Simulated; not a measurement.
{"formula": "C15H15NSe2", "space_group": "P-1", "property": "point defect", "of": {"defect": "O on N's site"}, "method": {"name": "r²SCAN+rVV10 supercell at one k-point, searched from several starting structures in PBEsol, corrected for its size, and set against HSE06's band edges", "program": "VASP 6.6.1, with our DFT code for the band edges and the permittivity, and pydefect 0.10.1 for the correction"}, "notes": ["Charges from +1 to −3 were calculated, in a supercell of 132 atoms whose images lie 10.2 Å apart. There, at one mean-value k-point, away from Γ, VASP relaxed 19 defect structures with PBEsol, and then, with r²SCAN+rVV10, the best at each charge that the defect held. A relaxation stops, often at its first step in the second functional, once it is predicted to gain under 4 meV more in the first or 8 meV in the second, and that gain is counted. One that runs out of steps may have up to 50 meV left. The size correction (after Kumagai and Oba) uses a static permittivity of 2.8 to 3.9 by axis.", "Only the nearest neighbours are listed, so longer bonds may be left out.", "The remaining notes are on the crystal's structure and ground state.", "In a crystal of molecules, the gap in r²SCAN+rVV10 was typically 35 to 45% narrower than by G₀W₀ in our tests."], "caution": "Some of these results are doubtful; see the notes after them.", "values": {"stable_charges": null, "transition_levels": null, "formation_energy_with_fermi_level_at_valence_band_top_eV": null, "formation_energy_with_fermi_level_in_mid_gap_eV": null}, "structure": {"cell": {"a": 8.255, "b": 8.909, "c": 9.431, "alpha": 100.81, "beta": 90.06, "gamma": 107.46}, "sites": [["C", "2i", 0.0309, 0.3075, 0.1074], ["C", "2i", 0.037, 0.25, 0.683], ["C", "2i", 0.1251, 0.7986, 0.4089], ["C", "2i", 0.1217, 0.14, 0.6998], ["C", "2i", 0.16, 0.2612, 0.1856], ["C", "2i", 0.1851, 0.4888, 0.3989], ["C", "2i", 0.2065, 0.1264, 0.1227], ["C", "2i", 0.2355, 0.349, 0.3225], ["C", "2i", 0.2478, 0.4597, 0.8199], ["C", "2i", 0.2799, 0.1973, 0.7749], ["C", "2i", 0.3037, 0.6325, 0.8963], ["C", "2i", 0.3242, 0.0767, 0.1917], ["C", "2i", 0.3453, 0.3595, 0.835], ["C", "2i", 0.3536, 0.2973, 0.3908], ["C", "2i", 0.398, 0.1625, 0.327], ["H", "2i", 0.0192, 0.2553, -0.0078], ["H", "2i", 0.05, 0.4705, 0.3788], ["H", "2i", 0.0568, 0.4372, 0.125], ["H", "2i", 0.0652, 0.0135, 0.6542], ["H", "2i", 0.1007, 0.7665, 0.5151], ["H", "2i", 0.1502, 0.0595, 0.0168], ["H", "2i", 0.1884, 0.9273, 0.4253], ["H", "2i", 0.2186, 0.5144, 0.5146], ["H", "2i", 0.2734, 0.6415, 1.0102], ["H", "2i", 0.3509, 0.1156, 0.7876], ["H", "2i", 0.3574, 0.9716, 0.1389], ["H", "2i", 0.4093, 0.3623, 0.4975], ["H", "2i", 0.4408, 0.6867, 0.8935], ["H", "2i", 0.469, 0.4074, 0.8931], ["H", "2i", 0.4893, 0.1259, 0.3842], ["N", "2i", 0.0992, 0.4052, 0.7436], ["Se", "2i", 0.1986, 0.7715, 0.8175], ["Se", "2i", 0.2927, 0.6931, 0.331]], "relaxed_in": "r²SCAN+rVV10", "starting_structure": "a measured one from the Crystallography Open Database"}, "ground_state": {"method": "r²SCAN+rVV10", "program": "our DFT code", "energy_above_hull_meV_per_atom": 176, "magnetic_order": "none"}, "notes_on_the_results": {"notes": ["The band edges are HSE06's, by our DFT code, 3.8 eV apart. Aligned by the mean electrostatic potential, HSE06's valence-band top lies 0.46 eV below r²SCAN+rVV10's, and its conduction-band bottom 0.43 eV above r²SCAN+rVV10's, whose gap is 2.92 eV with the supercell's settings. Unless it is said below, a deep level stays put while those edges move, so its depth changes by that edge's shift.", "The defect's levels aren't settled, since at a charge of −3 the whole cell rearranged. Started from the same rearrangement, the perfect supercell gains nothing that matters in PBEsol, so the rearrangement is the defect's own, and reaches too far for this cell.", "The study goes on without counting those runs of the defect, so none of the numbers below is settled. That leaves no calculated state at a charge of −3, though one there may be stable. It may lie far lower, so any formation energy below may be far too high, and any charge beyond those that were calculated is a guess. As the Fermi level rises through the gap, the defect's charge goes from +1 to 0, then −1. (+1/0) lies 1.15 eV above the valence-band top and 2.64 eV below the conduction-band bottom. (0/−1) lies 2.93 eV above the valence-band top and 0.87 eV below the conduction-band bottom. A missing state could only deepen the donor level.", "At a charge of +1, it has 2 C at 1.35 Å, where N had 2 C at 1.33 Å. At a charge of 0, with one unpaired electron and 70% of the atoms' spin on three C and one O, it has 2 C at 1.39 Å, where N had 2 C at 1.33 Å. At a charge of −1, it has 2 C at 1.36 to 1.42 Å, where N had 2 C at 1.33 Å, and lies 0.4 Å off the site, and 3 H atoms have moved 0.9 to 1.1 Å off their sites.", "Formation energy, not settled: 1.75 eV with the Fermi level in mid-gap (0.60 eV at the valence-band top and 0.89 eV at the conduction-band bottom), with chemical potentials, counted from the elements at 0 K, of −2.62 eV for O and −0.49 eV for N, in equilibrium with elemental C, solid CH₄ from the Materials Project, solid NH₃ from the Materials Project and solid NH₃·H₂O. By these energies the crystal can't form from H₂ and N₂ at 1000 K and 1 bar (−0.71 eV for H and −1.03 eV for N), so, of the growths that its competing phases allow, the one that needs the least of those gases is taken, whether or not it is the best. These energies put the crystal 176 meV per atom above its competing phases of other formulas, so it is taken as level with them, which narrows the chemical potentials' range or fixes them.", "At a charge of +1 the defect can capture an electron from the conduction-band bottom, which frees 2.64 eV. Its luminescence isn't settled, since its levels aren't, so these numbers are only for information. The atoms then move, by 2.6 amu^½ Å in mass-weighted distance, and give 0.23 eV to phonons, so the emission peaks at 2.42 eV. Of that relaxation, 0.03 eV is the correction for the cell's size, mostly for the ions' polarisation beyond it. The motion and its forces are only those within the cell. By the forces that set off that motion, the phonons' mean energy is 129 meV, and so the Huang–Rhys factor is 1.8. That makes the band 0.40 eV wide at half its height in the cold, and 0.41 eV at 300 K. The two states' parabolas cross 6.4 eV up, which is the classical barrier to capture without light. Any error in HSE06's gap passes into these energies.", "At a charge of −3 at least one starting structure didn't settle, or rearranged the whole cell, and is left out.", "These further numbers aren't settled. A state at a charge of −3 isn't counted, since the whole cell rearranged. If it is counted, then by r²SCAN+rVV10's own states, at +1, 0, −1, −2 and −3, the uncounted state at a charge of −3 misses being stable by 1.59 eV."], "on_the_method": {"known_error": "Twenty donors' levels were 0.15 eV from measured ones on average, but the seven deeper than 0.1 eV were 0.4 off and the worst 1.4; formation energies were 0.5 eV off for Schottky and Frenkel pairs, nearly all in halides, and a like calculation of neutral oxygen vacancies was 0.8 eV off."}}, "run_times": {"this_property": ["Our DFT code, r²SCAN single point, 2 runs (66 atoms): 17 s (18 k-points) and 37 s (64 k-points) on 16 vCPUs (Intel Xeon).", "Our DFT code, r²SCAN single point with band energies, 3 runs (66 atoms): from 22 s (18 k-points, bands at 31 k-points) to 30 s (36 k-points, bands at 4 k-points) on 16 vCPUs, summing to 77 s.", "Our DFT code, HSE06 single point with band energies (66 atoms, 18 k-points, bands at 5 k-points): 11 min on 32 vCPUs (Intel Xeon).", "Our DFT code, r²SCAN DFPT Γ-point phonons, permittivity and Born charges with their ground state (66 atoms, 18 k-points, further k-points of its own for the field's response): 5.4 min on 16 vCPUs (Intel Xeon).", "pydefect, finite-size charge corrections, 27 runs: 2 to 3 s each on 4 vCPUs, summing to 57 s.", "Its runs, timed or not, include those on the perfect crystal, and any on an element, but not those behind its hull of competing phases."]}}